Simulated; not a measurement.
{"material": "amorphous GaScO₃ on InAs", "family": "amorphous insulators on silicon, germanium and other cubic channels", "design": {"channel": "InAs", "host": "Sc", "guest": "Ga", "share": 0.5, "nitrogen": 0}, "what": "one periodic stack of amorphous GaScO₃ and InAs(001), with two interfaces", "formula": "Ga34In48Sc34As40O114", "method": "A stack is periodic, with two abrupt interfaces on InAs(001), and has no native oxide, interlayer, hydrogen or fixed charge. Both of the channel's faces end in In. The insulator has just enough extra anions to take the electrons of the faces' cut bonds. The insulator was melted and quenched between the faces by the learned potential PET-MAD, with every mass set to 25 u, under restraints that keep the channel whole, its back bonds free of anions, the anions apart and the film unpolarised. Then r²SCAN relaxed it for up to about eight steps at one k-point, with the channel's inner planes held, and lined up the two sides by the potentials at their atoms. The insulator's edges are medians over 6 cells of the glass alone, which PET-MAD quenched and r²SCAN relaxed. They are from PBE0 with 1/ε∞ of exact exchange, in one snapshot of PET-MAD's zero-point and 300 K vibrations. The channel's edges are HSE06's at r²SCAN's lattice, with the valence edge raised as spin–orbit coupling raises r²SCAN's. The code is our DFT code, but for the channel's lattice and spin–orbit shift and the glass's ε∞, which are VASP's.", "check_against_measurements": {"summary": "This method failed its check, against internal photoemission from one group on 12 channels and photoemission from seven groups on silicon. Between channels, a change in the insulator's conduction edge over the channel's valence edge was 0.68 eV off (root mean square), where 0.5 was allowed and predicting no change gives 0.70. A change of insulator was 0.69 eV off for electrons, against 0.64, and 0.87 for holes, against 0.92. Without silica, both were about twice as far off as predicting no change. Against internal photoemission, the conduction edges of insulators other than silica lay 0.5 eV too low on silicon, on average, and 0.5 eV too high on germanium. Barriers for holes were 0.7 eV too high on average, and Al₂O₃'s and HfO₂'s on silicon 0.9 to 2.3 eV too high. Nine of the alloy channels weren't compared, SiGe among them. The channel's gap, which the barrier for electrons subtracts, is unchecked, as are the density, the permittivity and the bonds.", "properties": {}}, "caveats": ["The potential feels no long-range field, and it sets where the ions near the interface end up, and so the interface's dipole. Melting eight pairs again in r²SCAN moved their mean barriers by up to 0.7 eV, and the standard errors leave that out.", "A stack has a gap if r²SCAN gives it over 0.3 eV at its one k-point. The others are averaged in, and the mean is unsound if they are the majority.", "By our own rule, a cell is partly crystallised if its cations' strongest Bragg peak is over half a perfect crystal's. Glassy ones have 0.15 to 0.4 of it, and some lie between.", "The hybrid's gaps of these glasses can miss those of real films by about 2 eV either way. Silica's is 9.9 eV against a measured 8.9 (Afanas'ev and Stesmans, 2000)."], "this_stack": {"electron_barrier_ev": 3.072, "hole_barrier_ev": 2.118, "r2scan_gap_at_one_k_point_ev": 1.318}, "mean_of_all_stacks": {"electron_barrier_ev": 2.528, "hole_barrier_ev": 2.666, "percent_with_a_gap": 100.0}, "partly_crystallised": false, "strongest_bragg_peak_of_the_cations": 0.193, "mean_atom_of_the_channel_faces": {"bonds_to_insulator_anions": 2.125, "bonds_to_insulator_cations": 0.25, "bonds_along_the_face": 0.0, "share_with_under_four_bonds": 0.0}, "largest_force_left_ev_angstrom": 0.091, "quench_ps": 14.4, "structure_from_learned_potential": {"lattice_angstrom": [[12.219, 0.0, 0.0], [0.0, 12.219, 0.0], [0.0, 0.0, 33.23]], "sites_fractional": [["In", 0.9901, 0.9964, 0.4588], ["In", 0.2444, 0.2735, 0.4607], ["In", 0.969, 0.4904, 0.4652], ["In", 0.2798, 0.7673, 0.4558], ["In", 0.5078, 0.0116, 0.4676], ["In", 0.7523, 0.2522, 0.4528], ["In", 0.4754, 0.4813, 0.4567], ["In", 0.765, 0.7671, 0.4543], ["As", 0.1152, 0.3916, 0.4155], ["As", 0.3733, 0.1328, 0.4204], ["As", 0.1277, 0.877, 0.4159], ["As", 0.3835, 0.6285, 0.4107], ["As", 0.6196, 0.3781, 0.4123], ["As", 0.8844, 0.1287, 0.411], ["As", 0.6185, 0.8828, 0.416], ["As", 0.875, 0.6242, 0.4128], ["In", 0.0067, 0.2569, 0.3671], ["In", 0.2529, 0.0059, 0.37], ["In", 0.0038, 0.7519, 0.3678], ["In", 0.249, 0.5034, 0.3676], ["In", 0.4959, 0.2459, 0.3683], ["In", 0.7504, 0.001, 0.3687], ["In", 0.5076, 0.7565, 0.3666], ["In", 0.7485, 0.5017, 0.3669], ["As", 0.125, 0.125, 0.3217], ["As", 0.375, 0.375, 0.3217], ["As", 0.125, 0.625, 0.3217], ["As", 0.375, 0.875, 0.3217], ["As", 0.625, 0.125, 0.3217], ["As", 0.875, 0.375, 0.3217], ["As", 0.625, 0.625, 0.3217], ["As", 0.875, 0.875, 0.3217], ["In", 0.0, 0.0, 0.2758], ["In", 0.25, 0.25, 0.2758], ["In", 0.0, 0.5, 0.2758], ["In", 0.25, 0.75, 0.2758], ["In", 0.5, 0.0, 0.2758], ["In", 0.75, 0.25, 0.2758], ["In", 0.5, 0.5, 0.2758], ["In", 0.75, 0.75, 0.2758], ["As", 0.125, 0.375, 0.2298], ["As", 0.375, 0.125, 0.2298], ["As", 0.125, 0.875, 0.2298], ["As", 0.375, 0.625, 0.2298], ["As", 0.625, 0.375, 0.2298], ["As", 0.875, 0.125, 0.2298], ["As", 0.625, 0.875, 0.2298], ["As", 0.875, 0.625, 0.2298], ["In", 0.0, 0.25, 0.1838], ["In", 0.25, 0.0, 0.1838], ["In", 0.0, 0.75, 0.1838], ["In", 0.25, 0.5, 0.1838], ["In", 0.5, 0.25, 0.1838], ["In", 0.75, 0.0, 0.1838], ["In", 0.5, 0.75, 0.1838], ["In", 0.75, 0.5, 0.1838], ["As", 0.125, 0.125, 0.1379], ["As", 0.375, 0.375, 0.1379], ["As", 0.125, 0.625, 0.1379], ["As", 0.375, 0.875, 0.1379], ["As", 0.625, 0.125, 0.1379], ["As", 0.875, 0.375, 0.1379], ["As", 0.625, 0.625, 0.1379], ["As", 0.875, 0.875, 0.1379], ["In", 0.0115, 0.9859, 0.0923], ["In", 0.2612, 0.2383, 0.0948], ["In", 0.0035, 0.4961, 0.093], ["In", 0.2572, 0.7464, 0.0906], ["In", 0.5063, 0.9958, 0.0904], ["In", 0.754, 0.2452, 0.093], ["In", 0.5098, 0.4964, 0.0926], ["In", 0.7571, 0.7454, 0.089], ["As", 0.1404, 0.3694, 0.0514], ["As", 0.3868, 0.1298, 0.045], ["As", 0.13, 0.8593, 0.0406], ["As", 0.4053, 0.6383, 0.0464], ["As", 0.6396, 0.3776, 0.0463], ["As", 0.8896, 0.1218, 0.0514], ["As", 0.6379, 0.8781, 0.0408], ["As", 0.8841, 0.6096, 0.0425], ["In", 0.0298, 0.2341, 0.0084], ["In", 0.2463, 0.0125, 0.004], ["In", 0.0421, 0.6888, 0.997], ["In", 0.289, 0.4845, 0.0147], ["In", 0.5065, 0.2747, 0.9996], ["In", 0.7743, 0.0071, 0.0006], ["In", 0.5332, 0.7429, 0.991], ["In", 0.7533, 0.4954, 0.9914], ["O", 0.4212, 0.9185, 0.7792], ["O", 0.5842, 0.4496, 0.8219], ["Sc", 0.0317, 0.0445, 0.9339], ["O", 0.3299, 0.5242, 0.5651], ["O", 0.6965, 0.7219, 0.6515], ["O", 0.0096, 0.3089, 0.6556], ["Ga", 0.29, 0.4364, 0.7137], ["Sc", 0.4302, 0.2154, 0.6688], ["O", 0.7803, 0.5141, 0.5452], ["O", 0.8274, 0.6642, 0.7231], ["Sc", 0.8911, 0.929, 0.8008], ["Ga", 0.816, 0.9167, 0.9066], ["Ga", 0.6994, 0.3759, 0.6658], ["O", 0.9167, 0.8978, 0.8649], ["Sc", 0.2749, 0.8828, 0.9031], ["O", 0.2876, 0.0581, 0.5486], ["Sc", 0.8344, 0.6355, 0.656], ["Sc", 0.119, 0.336, 0.78], ["O", 0.6245, 0.242, 0.8598], ["Ga", 0.8654, 0.5226, 0.7369], ["Sc", 0.2649, 0.5948, 0.6207], ["Ga", 0.87, 0.6548, 0.5457], ["Sc", 0.1247, 0.0312, 0.558], ["O", 0.5429, 0.8944, 0.6299], ["Ga", 0.9491, 0.5642, 0.9096], ["Ga", 0.6626, 0.1241, 0.53], ["Sc", 0.6014, 0.2902, 0.5937], ["Ga", 0.243, 0.5694, 0.7981], ["Sc", 0.9368, 0.2851, 0.8892], ["Sc", 0.8672, 0.9245, 0.5354], ["Sc", 0.1122, 0.0883, 0.7428], ["O", 0.0228, 0.4336, 0.8977], ["Sc", 0.6335, 0.1303, 0.9075], ["O", 0.5052, 0.2017, 0.9454], ["O", 0.2007, 0.3154, 0.842], ["O", 0.1373, 0.119, 0.6787], ["O", 0.1375, 0.6522, 0.577], ["Sc", 0.0377, 0.5177, 0.5774], ["O", 0.8018, 0.1936, 0.9022], ["Sc", 0.0997, 0.9456, 0.846], ["Sc", 0.3784, 0.771, 0.8195], ["O", 0.8286, 0.5741, 0.9409], ["O", 0.4223, 0.6541, 0.6334], ["O", 0.0801, 0.947, 0.6105], ["Ga", 0.3174, 0.9116, 0.5343], ["O", 0.0292, 0.0482, 0.802], ["O", 0.5722, 0.2935, 0.6563], ["Ga", 0.9119, 0.2663, 0.6173], ["Ga", 0.2017, 0.6217, 0.9331], ["Ga", 0.0869, 0.2839, 0.5434], ["Sc", 0.4095, 0.0298, 0.8353], ["Sc", 0.9214, 0.4691, 0.8217], ["O", 0.0907, 0.7706, 0.7256], ["O", 0.7437, 0.9736, 0.6576], ["O", 0.2934, 0.2347, 0.9132], ["O", 0.2232, 0.8374, 0.8333], ["O", 0.2451, 0.4862, 0.9097], ["O", 0.2071, 0.6486, 0.496], ["O", 0.9489, 0.7718, 0.6573], ["O", 0.05, 0.6597, 0.9331], ["Ga", 0.7537, 0.758, 0.7558], ["O", 0.2948, 0.2802, 0.6389], ["Sc", 0.7875, 0.0259, 0.7093], ["O", 0.2609, 0.4441, 0.7684], ["Ga", 0.1535, 0.8178, 0.7771], ["Sc", 0.3799, 0.2182, 0.7582], ["Ga", 0.8121, 0.3698, 0.5372], ["O", 0.7908, 0.7904, 0.8093], ["O", 0.4581, 0.4086, 0.8833], ["Sc", 0.399, 0.8128, 0.636], ["O", 0.3822, 0.8761, 0.5813], ["Sc", 0.5697, 0.8583, 0.8779], ["Sc", 0.7747, 0.0588, 0.6053], ["O", 0.8852, 0.9678, 0.9522], ["O", 0.8002, 0.0746, 0.5435], ["O", 0.141, 0.1966, 0.5848], ["O", 0.7684, 0.3046, 0.6213], ["O", 0.9861, 0.2979, 0.8284], ["O", 0.1298, 0.4288, 0.5348], ["Sc", 0.2365, 0.722, 0.7024], ["Ga", 0.5783, 0.9247, 0.7729], ["Ga", 0.4568, 0.4467, 0.5567], ["Sc", 0.4946, 0.3069, 0.835], ["O", 0.2066, 0.9521, 0.753], ["Sc", 0.878, 0.2865, 0.7275], ["O", 0.1139, 0.9292, 0.9079], ["Ga", 0.0587, 0.4512, 0.6726], ["O", 0.5831, 0.9947, 0.8231], ["Sc", 0.6693, 0.1373, 0.7987], ["O", 0.8171, 0.1764, 0.6948], ["Ga", 0.6878, 0.8532, 0.6292], ["O", 0.3245, 0.9965, 0.948], ["Ga", 0.0305, 0.0413, 0.6503], ["Sc", 0.4981, 0.003, 0.5878], ["O", 0.9362, 0.5202, 0.6851], ["O", 0.1737, 0.8631, 0.5321], ["Sc", 0.5849, 0.605, 0.6255], ["O", 0.7719, 0.8988, 0.5857], ["O", 0.2695, 0.565, 0.6869], ["O", 0.79, 0.262, 0.7806], ["O", 0.8186, 0.0741, 0.8135], ["O", 0.9681, 0.7849, 0.5512], ["O", 0.3551, 0.6061, 0.8321], ["Sc", 0.68, 0.3994, 0.8871], ["O", 0.6819, 0.9751, 0.9011], ["O", 0.6442, 0.1368, 0.4746], ["Ga", 0.2488, 0.5123, 0.5181], ["O", 0.3785, 0.8832, 0.4849], ["O", 0.2093, 0.7434, 0.642], ["Ga", 0.9652, 0.8358, 0.7068], ["O", 0.1832, 0.592, 0.9874], ["O", 0.7939, 0.5137, 0.7875], ["O", 0.6338, 0.5572, 0.8934], ["O", 0.7736, 0.768, 0.8985], ["O", 0.5656, 0.4577, 0.5941], ["O", 0.7521, 0.7001, 0.5122], ["O", 0.2581, 0.7025, 0.7687], ["O", 0.1559, 0.3667, 0.7026], ["Ga", 0.1039, 0.7255, 0.5287], ["O", 0.9895, 0.593, 0.5166], ["O", 0.8598, 0.8919, 0.4765], ["O", 0.9483, 0.3378, 0.5672], ["O", 0.3975, 0.0978, 0.7171], ["O", 0.3504, 0.8447, 0.6949], ["O", 0.3841, 0.3889, 0.9756], ["O", 0.0033, 0.2116, 0.754], ["Ga", 0.3894, 0.12, 0.9266], ["O", 0.7526, 0.4015, 0.7187], ["O", 0.9374, 0.2728, 0.9585], ["O", 0.8485, 0.8809, 0.7411], ["O", 0.6907, 0.2833, 0.5394], ["O", 0.65, 0.6252, 0.9801], ["Sc", 0.5107, 0.5691, 0.8532], ["O", 0.6268, 0.1211, 0.5903], ["O", 0.1117, 0.1014, 0.9817], ["O", 0.332, 0.417, 0.4856], ["O", 0.9271, 0.6144, 0.8574], ["Ga", 0.3483, 0.9578, 0.7311], ["O", 0.6133, 0.7958, 0.751], ["O", 0.1162, 0.5158, 0.8229], ["O", 0.5396, 0.0219, 0.5285], ["O", 0.0569, 0.1589, 0.8913], ["O", 0.6108, 0.6817, 0.5764], ["O", 0.394, 0.3299, 0.7132], ["O", 0.9763, 0.4307, 0.7601], ["O", 0.7106, 0.519, 0.6523], ["O", 0.1367, 0.2061, 0.501], ["Sc", 0.3186, 0.1983, 0.5839], ["Ga", 0.7908, 0.2437, 0.9551], ["O", 0.5675, 0.7735, 0.9308], ["O", 0.2151, 0.2063, 0.7619], ["O", 0.6973, 0.1367, 0.9723], ["O", 0.0258, 0.8339, 0.8046], ["O", 0.416, 0.1134, 0.6199], ["O", 0.1281, 0.4893, 0.6263], ["Ga", 0.9289, 0.1747, 0.8032], ["O", 0.9297, 0.1167, 0.6178], ["O", 0.4087, 0.8793, 0.8665], ["O", 0.5623, 0.2655, 0.7779], ["Ga", 0.1596, 0.2564, 0.6598], ["O", 0.4421, 0.2955, 0.563], ["Ga", 0.1987, 0.1869, 0.8706], ["O", 0.2457, 0.0487, 0.8576], ["Ga", 0.3557, 0.3771, 0.9211], ["Ga", 0.6921, 0.6609, 0.9269], ["Sc", 0.6813, 0.3876, 0.7767], ["O", 0.8648, 0.3599, 0.4846], ["Ga", 0.8663, 0.7469, 0.8534], ["O", 0.3953, 0.1846, 0.8169], ["Ga", 0.1523, 0.4384, 0.8688], ["O", 0.4819, 0.0704, 0.8874], ["O", 0.6584, 0.0389, 0.7488], ["Sc", 0.0565, 0.779, 0.6125], ["O", 0.7075, 0.3696, 0.9487], ["O", 0.2853, 0.7379, 0.9244], ["Ga", 0.6521, 0.5954, 0.5364], ["O", 0.9158, 0.6159, 0.5991], ["O", 0.0043, 0.0151, 0.5202], ["O", 0.5362, 0.5171, 0.5135], ["O", 0.8252, 0.4032, 0.8654], ["O", 0.9787, 0.9889, 0.699], ["O", 0.5347, 0.73, 0.8401]]}, "structure_after_r2scan": {"lattice_angstrom": [[12.219, 0.0, 0.0], [0.0, 12.219, 0.0], [0.0, 0.0, 33.23]], "sites_fractional": [["In", 0.9833, 0.9988, 0.4609], ["In", 0.2337, 0.2687, 0.4588], ["In", 0.9652, 0.4823, 0.4666], ["In", 0.2653, 0.7623, 0.4561], ["In", 0.4969, 0.0042, 0.4666], ["In", 0.7403, 0.2485, 0.4543], ["In", 0.4636, 0.4776, 0.456], ["In", 0.76, 0.7641, 0.4543], ["As", 0.109, 0.3911, 0.414], ["As", 0.3675, 0.1305, 0.4199], ["As", 0.1197, 0.8784, 0.4161], ["As", 0.3762, 0.6284, 0.4108], ["As", 0.6137, 0.3781, 0.4126], ["As", 0.8765, 0.1287, 0.4121], ["As", 0.6144, 0.8801, 0.4156], ["As", 0.8732, 0.6207, 0.4138], ["In", 0.0018, 0.2526, 0.3676], ["In", 0.2494, 0.0026, 0.3702], ["In", 0.0003, 0.749, 0.3686], ["In", 0.2463, 0.5012, 0.3676], ["In", 0.4936, 0.2438, 0.3687], ["In", 0.7481, 0.9989, 0.3693], ["In", 0.5043, 0.7531, 0.3669], ["In", 0.7469, 0.5001, 0.3676], ["As", 0.125, 0.125, 0.3217], ["As", 0.375, 0.375, 0.3217], ["As", 0.125, 0.625, 0.3217], ["As", 0.375, 0.875, 0.3217], ["As", 0.625, 0.125, 0.3217], ["As", 0.875, 0.375, 0.3217], ["As", 0.625, 0.625, 0.3217], ["As", 0.875, 0.875, 0.3217], ["In", 0.0, 0.0, 0.2758], ["In", 0.25, 0.25, 0.2758], ["In", 0.0, 0.5, 0.2758], ["In", 0.25, 0.75, 0.2758], ["In", 0.5, 0.0, 0.2758], ["In", 0.75, 0.25, 0.2758], ["In", 0.5, 0.5, 0.2758], ["In", 0.75, 0.75, 0.2758], ["As", 0.125, 0.375, 0.2298], ["As", 0.375, 0.125, 0.2298], ["As", 0.125, 0.875, 0.2298], ["As", 0.375, 0.625, 0.2298], ["As", 0.625, 0.375, 0.2298], ["As", 0.875, 0.125, 0.2298], ["As", 0.625, 0.875, 0.2298], ["As", 0.875, 0.625, 0.2298], ["In", 0.0, 0.25, 0.1838], ["In", 0.25, 0.0, 0.1838], ["In", 0.0, 0.75, 0.1838], ["In", 0.25, 0.5, 0.1838], ["In", 0.5, 0.25, 0.1838], ["In", 0.75, 0.0, 0.1838], ["In", 0.5, 0.75, 0.1838], ["In", 0.75, 0.5, 0.1838], ["As", 0.125, 0.125, 0.1379], ["As", 0.375, 0.375, 0.1379], ["As", 0.125, 0.625, 0.1379], ["As", 0.375, 0.875, 0.1379], ["As", 0.625, 0.125, 0.1379], ["As", 0.875, 0.375, 0.1379], ["As", 0.625, 0.625, 0.1379], ["As", 0.875, 0.875, 0.1379], ["In", 0.0094, 0.9871, 0.0916], ["In", 0.2585, 0.24, 0.0936], ["In", 0.0009, 0.498, 0.0921], ["In", 0.253, 0.7484, 0.0902], ["In", 0.5027, 0.9981, 0.0898], ["In", 0.7521, 0.2462, 0.093], ["In", 0.5076, 0.4977, 0.0924], ["In", 0.7545, 0.746, 0.0886], ["As", 0.1323, 0.3665, 0.05], ["As", 0.382, 0.1295, 0.0433], ["As", 0.1221, 0.8571, 0.0398], ["As", 0.3978, 0.6361, 0.0464], ["As", 0.6332, 0.3747, 0.0464], ["As", 0.8819, 0.1194, 0.0509], ["As", 0.6287, 0.874, 0.0407], ["As", 0.8742, 0.6065, 0.0417], ["In", 0.0157, 0.235, 0.0063], ["In", 0.2335, 0.0147, 0.0041], ["In", 0.0315, 0.6846, 0.9962], ["In", 0.2807, 0.4833, 0.014], ["In", 0.503, 0.2744, 0.9969], ["In", 0.7603, 0.0065, 0.0008], ["In", 0.5204, 0.7397, 0.9903], ["In", 0.7399, 0.4913, 0.9901], ["O", 0.4034, 0.9106, 0.7786], ["O", 0.5681, 0.4414, 0.8225], ["Sc", 0.0152, 0.0352, 0.9345], ["O", 0.3114, 0.516, 0.5636], ["O", 0.6803, 0.7151, 0.6506], ["O", 0.9958, 0.3023, 0.6532], ["Ga", 0.2725, 0.4303, 0.7131], ["Sc", 0.4129, 0.2071, 0.6675], ["O", 0.7648, 0.5103, 0.544], ["O", 0.8089, 0.6557, 0.7226], ["Sc", 0.8732, 0.9213, 0.8001], ["Ga", 0.7978, 0.9101, 0.9064], ["Ga", 0.6837, 0.3677, 0.6645], ["O", 0.8984, 0.8923, 0.8644], ["Sc", 0.2587, 0.879, 0.9033], ["O", 0.274, 0.0528, 0.5462], ["Sc", 0.8172, 0.6275, 0.6552], ["Sc", 0.1012, 0.3304, 0.78], ["O", 0.6066, 0.2327, 0.8584], ["Ga", 0.8479, 0.5146, 0.7363], ["Sc", 0.2487, 0.5888, 0.6197], ["Ga", 0.8554, 0.6498, 0.5455], ["Sc", 0.1121, 0.0215, 0.5592], ["O", 0.5264, 0.8874, 0.6286], ["Ga", 0.9328, 0.558, 0.9089], ["Ga", 0.6474, 0.1172, 0.5293], ["Sc", 0.5846, 0.2847, 0.5923], ["Ga", 0.2251, 0.5618, 0.7974], ["Sc", 0.9163, 0.2811, 0.89], ["Sc", 0.8537, 0.9192, 0.5357], ["Sc", 0.0947, 0.0822, 0.7428], ["O", 0.0056, 0.4275, 0.897], ["Sc", 0.6153, 0.1244, 0.9067], ["O", 0.4889, 0.2003, 0.9432], ["O", 0.1804, 0.3062, 0.842], ["O", 0.1193, 0.1116, 0.6789], ["O", 0.1232, 0.6453, 0.5758], ["Sc", 0.0233, 0.5101, 0.5763], ["O", 0.7816, 0.1897, 0.9037], ["Sc", 0.0817, 0.9374, 0.8459], ["Sc", 0.3597, 0.7642, 0.8192], ["O", 0.8119, 0.5678, 0.9397], ["O", 0.405, 0.6497, 0.6317], ["O", 0.0653, 0.9381, 0.6112], ["Ga", 0.3043, 0.9068, 0.5325], ["O", 0.012, 0.041, 0.8026], ["O", 0.5563, 0.2854, 0.6545], ["Ga", 0.8978, 0.2583, 0.6156], ["Ga", 0.1876, 0.6157, 0.9322], ["Ga", 0.0678, 0.275, 0.5388], ["Sc", 0.39, 0.0227, 0.8348], ["Sc", 0.9007, 0.4603, 0.8215], ["O", 0.0735, 0.765, 0.725], ["O", 0.7249, 0.9691, 0.6569], ["O", 0.2748, 0.2303, 0.9137], ["O", 0.2059, 0.8333, 0.832], ["O", 0.2283, 0.4792, 0.9092], ["O", 0.1907, 0.6414, 0.4942], ["O", 0.9304, 0.7644, 0.6569], ["O", 0.0356, 0.651, 0.9326], ["Ga", 0.7365, 0.7502, 0.7553], ["O", 0.2749, 0.2692, 0.6376], ["Sc", 0.7689, 0.019, 0.709], ["O", 0.2447, 0.4363, 0.7679], ["Ga", 0.1356, 0.8113, 0.7765], ["Sc", 0.3616, 0.212, 0.7572], ["Ga", 0.7977, 0.366, 0.5369], ["O", 0.773, 0.7829, 0.8089], ["O", 0.4411, 0.4017, 0.8824], ["Sc", 0.3818, 0.8078, 0.6351], ["O", 0.3638, 0.8717, 0.5804], ["Sc", 0.5516, 0.8529, 0.8766], ["Sc", 0.7576, 0.0545, 0.605], ["O", 0.8668, 0.9634, 0.9519], ["O", 0.7846, 0.0683, 0.5429], ["O", 0.1257, 0.1885, 0.5792], ["O", 0.7537, 0.2961, 0.6199], ["O", 0.9642, 0.2908, 0.8292], ["O", 0.1107, 0.4221, 0.5306], ["Sc", 0.2193, 0.7151, 0.7018], ["Ga", 0.5606, 0.9166, 0.773], ["Ga", 0.4403, 0.4414, 0.5555], ["Sc", 0.4754, 0.2982, 0.8346], ["O", 0.1888, 0.9461, 0.7527], ["Sc", 0.8585, 0.2794, 0.7284], ["O", 0.0965, 0.9209, 0.9079], ["Ga", 0.0409, 0.4443, 0.6713], ["O", 0.5649, 0.9859, 0.8233], ["Sc", 0.6506, 0.1316, 0.7983], ["O", 0.802, 0.1686, 0.6948], ["Ga", 0.6719, 0.847, 0.6286], ["O", 0.3077, 0.9937, 0.9479], ["Ga", 0.0131, 0.0335, 0.6504], ["Sc", 0.4818, 0.9962, 0.5867], ["O", 0.9178, 0.5113, 0.6845], ["O", 0.1606, 0.8559, 0.5292], ["Sc", 0.5683, 0.5991, 0.6248], ["O", 0.7573, 0.8935, 0.5856], ["O", 0.2542, 0.5583, 0.6861], ["O", 0.7683, 0.2569, 0.7806], ["O", 0.8008, 0.0672, 0.8116], ["O", 0.9543, 0.7799, 0.5514], ["O", 0.3369, 0.5989, 0.8314], ["Sc", 0.6577, 0.3944, 0.886], ["O", 0.6635, 0.9685, 0.9015], ["O", 0.6318, 0.1301, 0.4735], ["Ga", 0.2327, 0.5055, 0.5162], ["O", 0.3673, 0.8779, 0.4834], ["O", 0.1908, 0.7354, 0.6417], ["Ga", 0.9477, 0.8288, 0.7062], ["O", 0.1746, 0.5918, 0.9872], ["O", 0.7748, 0.5051, 0.7867], ["O", 0.6139, 0.5521, 0.8933], ["O", 0.7572, 0.7615, 0.8981], ["O", 0.548, 0.452, 0.5931], ["O", 0.7389, 0.6986, 0.512], ["O", 0.2397, 0.6951, 0.7683], ["O", 0.1375, 0.362, 0.7022], ["Ga", 0.089, 0.719, 0.5281], ["O", 0.9755, 0.59, 0.5163], ["O", 0.8544, 0.8891, 0.4761], ["O", 0.9336, 0.3309, 0.5655], ["O", 0.3776, 0.091, 0.7162], ["O", 0.332, 0.8385, 0.6942], ["O", 0.3745, 0.3875, 0.9747], ["O", 0.9845, 0.204, 0.7546], ["Ga", 0.3727, 0.1164, 0.926], ["O", 0.7343, 0.3942, 0.7175], ["O", 0.9128, 0.283, 0.9602], ["O", 0.8306, 0.8729, 0.7405], ["O", 0.6768, 0.2782, 0.5372], ["O", 0.6379, 0.6229, 0.9802], ["Sc", 0.4925, 0.5626, 0.8525], ["O", 0.6097, 0.1164, 0.5885], ["O", 0.0958, 0.0985, 0.9813], ["O", 0.3191, 0.4124, 0.4837], ["O", 0.9101, 0.6076, 0.8566], ["Ga", 0.3301, 0.9508, 0.7307], ["O", 0.5964, 0.7885, 0.7505], ["O", 0.0985, 0.5048, 0.8218], ["O", 0.5271, 0.0127, 0.5273], ["O", 0.0369, 0.1536, 0.8932], ["O", 0.5939, 0.6767, 0.5756], ["O", 0.3742, 0.3219, 0.7115], ["O", 0.9577, 0.422, 0.7597], ["O", 0.6943, 0.5107, 0.6506], ["O", 0.1115, 0.204, 0.4937], ["Sc", 0.3019, 0.1928, 0.5822], ["Ga", 0.7688, 0.2432, 0.9559], ["O", 0.5515, 0.767, 0.9299], ["O", 0.1961, 0.2015, 0.761], ["O", 0.6778, 0.1358, 0.9745], ["O", 0.0074, 0.8264, 0.804], ["O", 0.3994, 0.1074, 0.6183], ["O", 0.1119, 0.484, 0.6254], ["Ga", 0.9129, 0.1662, 0.8037], ["O", 0.9146, 0.1083, 0.6169], ["O", 0.3907, 0.8732, 0.8661], ["O", 0.5413, 0.2596, 0.7771], ["Ga", 0.1428, 0.2499, 0.6613], ["O", 0.4262, 0.2897, 0.5614], ["Ga", 0.1784, 0.18, 0.8719], ["O", 0.2271, 0.0423, 0.8588], ["Ga", 0.34, 0.3715, 0.9207], ["Ga", 0.6749, 0.6554, 0.9262], ["Sc", 0.6604, 0.3813, 0.7754], ["O", 0.8541, 0.3571, 0.4845], ["Ga", 0.849, 0.7403, 0.8529], ["O", 0.3766, 0.1766, 0.816], ["Ga", 0.1351, 0.4307, 0.8684], ["O", 0.4631, 0.065, 0.8867], ["O", 0.64, 0.0313, 0.7489], ["Sc", 0.0397, 0.7702, 0.6126], ["O", 0.6807, 0.3657, 0.9489], ["O", 0.2702, 0.7319, 0.9228], ["Ga", 0.6371, 0.5924, 0.5355], ["O", 0.9018, 0.6079, 0.5984], ["O", 0.9905, 0.0136, 0.5224], ["O", 0.5214, 0.5129, 0.5128], ["O", 0.8058, 0.3982, 0.8666], ["O", 0.9602, 0.9816, 0.6987], ["O", 0.5159, 0.7239, 0.8394]]}, "definitions": "The barrier for holes is the channel's valence edge less the insulator's, and that for electrons is the insulator's conduction edge less the channel's. By our own rule, the glass's valence edge passes over one filled level for every 20 anions, which in oxides usually puts it 0.2 to 0.7 eV under the highest, and with nitrogen can put it further. Its conduction edge passes over up to as many empty levels that are spread over fewer than ten atoms.", "run_times": ["r²SCAN and HSE06 on the channel's crystal in our DFT code (8 atoms): 52 s on 16 vCPUs (AMD EPYC).", "melt, quench and vibrations of the glass with PET-MAD, 6 runs (115 atoms): 1,742 to 2,979 s each on 4 vCPUs (AMD EPYC, Intel Xeon).", "r²SCAN relaxation of the glass in our DFT code, 6 runs (115 atoms): 110 to 466 s each on 16 vCPUs (AMD EPYC, Intel Xeon).", "levels of the glass in our DFT code, once with HSE06 and twice with dielectric-dependent PBE0, 6 runs (115 atoms): 327 to 579 s each on 16 vCPUs (AMD EPYC).", "melt and quench of the insulator on the channel with PET-MAD, 10 runs (270 atoms): 795 to 1,734 s each on 16 vCPUs (AMD EPYC, Intel Xeon).", "r²SCAN relaxation of the stack in our DFT code, 10 runs (270 atoms): 288 to 1,091 s each on 16 vCPUs (AMD EPYC, Intel Xeon)."]}